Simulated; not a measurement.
{"formula": "SrNi2O4", "space_group": "P2_1/m", "property": "lattice thermal conductivity", "of": {"temperature_K": 600}, "method": {"name": "the phonons' Boltzmann equation with three-phonon, four-phonon and isotope scattering but none by spins, and wave-like tunnelling between branches, on forces from r²SCAN+U", "program": "The DFT code, phono3py 4.13 and FourPhonon 1.3, with our own scripts for the force constants", "known_error": "In our test of r²SCAN near 300 K on 7 crystals with such strongly damped phonons, it was typically a factor of 1.4 from the measured value, and mostly too low. None of those was a metal or a magnet, or held hydrogen."}, "notes": ["The crystal is taken as perfectly ordered, and any mixing of its elements on one kind of site, as in a solid solution, would usually lower the conductivity, and greatly if their masses differ widely.", "The conductivity is a mean over directions, for the perfect lattice as it is at 0 K, whether or not that survives to this temperature.", "The force constants were fitted to the forces in 70 randomly displaced supercells, with Born charges found by perturbation theory with PBEsol+U, on the crystal as relaxed in that, with a U of 6.2 eV on Ni.", "The forces are those of the ferromagnetic state that was calculated, at 0 K. Heat that the spins carry is left out, and so is their scattering of phonons. That scattering would lower the lattice's part, above all where the spins are disordered. In our test at 300 K, MnF₂, MnO and MnTe, and NiO and Fe₂O₃ with a U, came out at 0.7 to 1.4 times their measured conductivities, but Cr₂O₃ at 3.4 times.", "The strongest bonds set the cubic forces' share, which says little of a loosely held atom.", "The carriers' medians are weighted by the heat that each mode carries, and that of the free path needn't be the product of the other two. These medians follow whichever modes still carry the heat, so more scattering can raise them.", "The carriers' speed along a direction is only its part that way, and the figures that name no direction are of the mean.", "Branches are counted from the lowest at each wavevector.", "The phonons' mesh has 189 wavevectors, and a listed mode's share of the heat is that of all its equivalent wavevectors together. The modes nearest Γ also stand for the longer waves that the mesh misses, so their shares, and those of the lowest frequencies, depend on the mesh.", "Tunnelling between branches is in the conductivity, and is left out of the shares of the heat and of the medians.", "An element's sites are numbered in the order in which the structure lists them.", "The heat capacity and the diffusivity too are the vibrations' alone.", "Wavevectors q are in the reciprocal axes of the conventional cell.", "The remaining notes are on the crystal's structure and ground state.", "In our tests on oxides, the gap in r²SCAN with a U missed measured ones by 0.5 eV on average, and was about as often too wide as too narrow.", "r²SCAN+U can choose the wrong magnetic order, or give one to a crystal that really has none.", "With a U, an order of the d orbitals can distort a crystal far more than it really does."], "caution": "Some of these results are doubtful; see the notes after them.", "values": {"conductivity_W_per_m_K": 2.8, "conductivity_by_axis_W_per_m_K": {"a": 4.0, "b": 1.8, "c": 2.7}, "isotopically_pure_conductivity_W_per_m_K": 2.8, "conductivity_in_100_nm_grains_W_per_m_K": 2.5, "conductivity_by_axis_within_one_100_nm_grain_W_per_m_K": {"a": 3.7, "b": 1.6, "c": 2.4}, "frequency_below_which_heat_is_carried_in_100_nm_grains_cm-1": {"50%": 98, "90%": 280}, "percent_of_heat_by_the_lowest_three_branches_in_100_nm_grains": 36, "lattice_thermal_diffusivity_mm2_per_s": 0.88, "isochoric_heat_capacity_MJ_per_m3_K": 3.21, "heat_carriers": {"median_free_path_nm": 6.7, "median_speed_km_per_s": 2.9, "median_lifetime_ps": 2.2, "percent_of_heat_capacity_that_carries_half_the_heat": 1.3}, "heat_carriers_along_the_best_direction": {"median_speed_km_per_s": 2.4, "median_lifetime_ps": 1.5, "percent_of_heat_capacity_that_carries_half_the_heat": 1.6}, "heat_carriers_along_the_worst_direction": {"median_speed_km_per_s": 2.7, "median_lifetime_ps": 3.5, "percent_of_heat_capacity_that_carries_half_the_heat": 0.19}, "frequency_below_which_heat_is_carried_cm-1": {"50%": 82, "90%": 277}, "percent_of_heat_by_frequency_cm-1": {"0 to 50": 25, "50 to 100": 32, "100 to 150": 16, "150 to 200": 7, "200 to 250": 8, "250 to 300": 5, "300 to 350": 2, "over 350": 5}, "percent_of_heat_by_branch": {"1": 13, "2": 15, "3": 14, "4": 3, "5": 10, "6": 4, "7 to 84": 40}, "modes_that_carry_the_most_heat": [{"branch": 3, "at": "q = (1/9, 0, 0)", "equivalent_wavevectors": 2, "frequency_cm-1": 50, "speed_km_per_s": 6.3, "lifetime_ps": 11, "percent_of_heat": 3.9}, {"branch": 3, "at": "q = (0, 0, 1/7)", "equivalent_wavevectors": 2, "frequency_cm-1": 48, "speed_km_per_s": 5.4, "lifetime_ps": 10, "percent_of_heat": 3.0}, {"branch": 2, "at": "q = (0, 1/3, 1/7)", "equivalent_wavevectors": 4, "frequency_cm-1": 47, "speed_km_per_s": 3.9, "lifetime_ps": 9.1, "percent_of_heat": 2.9}, {"branch": 5, "at": "q = (0, 1/3, 0)", "equivalent_wavevectors": 2, "frequency_cm-1": 66, "speed_km_per_s": 6.3, "lifetime_ps": 5.2, "percent_of_heat": 2.9}, {"branch": 5, "at": "q = (1/9, 1/3, 0)", "equivalent_wavevectors": 4, "frequency_cm-1": 74, "speed_km_per_s": 5.6, "lifetime_ps": 3.7, "percent_of_heat": 2.4}, {"branch": 2, "at": "q = (0, 0, 1/7)", "equivalent_wavevectors": 2, "frequency_cm-1": 30, "speed_km_per_s": 3.6, "lifetime_ps": 14, "percent_of_heat": 1.9}, {"branch": 2, "at": "q = (1/9, 0, 0)", "equivalent_wavevectors": 2, "frequency_cm-1": 28, "speed_km_per_s": 3.6, "lifetime_ps": 16, "percent_of_heat": 1.8}, {"branch": 1, "at": "q = (1/9, 0, 0)", "equivalent_wavevectors": 2, "frequency_cm-1": 21, "speed_km_per_s": 2.9, "lifetime_ps": 20, "percent_of_heat": 1.6}], "heat_capacity_weighted_anharmonic_linewidth_percent_of_frequency": 4.1, "cubic_forces_at_classical_thermal_displacements_percent_of_harmonic": 21, "four_phonon_percent_of_heat_carrying_phonons_scattering": 8, "tunnelling_percent_of_conductivity": 23}, "structure": {"cell": {"a": 4.979, "b": 11.416, "c": 5.923, "beta": 90.42}, "sites": [["Sr", "2e", 0.1245, 0.25, 0.2922], ["Sr", "2e", 0.5392, 0.25, 0.8], ["Ni", "2a", 0, 0, 0], ["Ni", "2c", 0, 0, 0.5], ["Ni", "4f", 0.4991, 0.0062, 0.2523], ["O", "4f", 0.1782, 0.5829, 0.2769], ["O", "4f", 0.1824, 0.5906, 0.7809], ["O", "4f", 0.3199, 0.0949, 0.0288], ["O", "4f", 0.3239, 0.0925, 0.5338]], "relaxed_in": "r²SCAN+U (U = 2.4 eV on Ni)", "starting_structure": "a guess, made by putting other elements into a known structure and scaling its cell"}, "ground_state": {"method": "r²SCAN+U", "program": "dft", "energy_above_hull_meV_per_atom": 57, "magnetic_order": "ferromagnetic", "kind_of_order_is_decided_in_this_method": false}, "notes_on_the_results": {"notes": ["The conductivity would be 7% higher without four-phonon scattering, and unchanged in the relaxation-time approximation.", "Our own correction for the longest sound waves, which phono3py's mesh samples poorly, gives 10% of the conductivity.", "The grains' walls are taken to scatter every phonon. The conductivity in grains includes 0.64 W/(m K) of tunnelling, which was calculated again with the walls' scattering added to the modes' widths. The values by axis within one grain include tunnelling.", "Tunnelling isn't calculated again for the mean values without four-phonon scattering and with one isotope of each element, but is held at 0.64 W/(m K).", "By the fitted force constants, the lowest optical mode at Γ is 52 cm⁻¹, moving the atoms mostly along c, with 66% of its kinetic energy on Ni (33% on Ni3 and 17% on Ni1) and 33% on O; and the lowest mode of the waves that double the cell, at q = (0, 1/2, 0), is 31 cm⁻¹, moving the atoms mostly along c, with 47% of its kinetic energy on Ni (23% on Ni3 and 12% on Ni1), 29% on Sr (15% on Sr2 and 13% on Sr1) and 25% on O. Under 40 cm⁻¹ the fit can be off by tens of cm⁻¹, and can hide a weak instability. A mode can be low because its atoms are heavy, so these shares needn't show which atom is held most loosely.", "At 600 K its phonons are strongly damped. Heat then also shifts their frequencies, which is left out, and can change the value by a third or more.", "A separate calculation of its harmonic spectrum, by frozen waves, found no imaginary mode at its own wavevectors.", "The remaining notes are on the crystal's structure and ground state.", "The crystal's relaxation began in space group Pmmn with 28 atoms in the primitive cell, and didn't keep that symmetry.", "The magnetic order is undecided, since the lowest states are too close to rank with confidence.", "The gap depends on the order: in r²SCAN+U and on the same k-points, another state, with opposed spins and no net moment, has a gap that is 0.11 eV wider."]}, "run_times": {"this_property": ["Drawing of randomly displaced supercells: 3 s on 4 vCPUs (AMD EPYC).", "r²SCAN+U single point, 74 runs (spin-polarised): from 56 s (84 atoms, 8 k-points) to 5.3 min (140 atoms, 16 k-points) on 16 vCPUs (AMD EPYC), summing to 2.8 h.", "PBEsol+U single point, 2 runs (28 atoms, 24 k-points, spin-polarised): 29 to 30 s each on 4 vCPUs (AMD EPYC).", "PBEsol+U single point, 2 runs (28 atoms, spin-polarised): 30 s (120 k-points) and 31 s (128 k-points) on 16 vCPUs (AMD EPYC).", "PBEsol+U search for the lowest filling of the orbitals (28 atoms, 8 k-points, spin-polarised, light settings): 37 s on 4 vCPUs (AMD EPYC).", "PBEsol+U relaxation (28 atoms, 60 k-points, spin-polarised, 7 steps): 36 s on 16 vCPUs (AMD EPYC).", "PBEsol+U single point with band energies, 3 runs (28 atoms, 120 k-points, spin-polarised): from 28 s (bands at 10 k-points) to 72 s (bands at 152 k-points) on 16 vCPUs (AMD EPYC), summing to 2.2 min.", "PBEsol+U DFPT permittivity and Born charges with their ground state (28 atoms, 120 k-points, further k-points of its own for the field's response, spin-polarised): 6.5 min on 16 vCPUs (AMD EPYC).", "phono3py and FourPhonon, phonon Boltzmann transport with three-phonon scattering and randomly sampled four-phonon processes, after a fit of force constants to given forces (28 atoms, 189 three-phonon q-points): 7.7 min on 16 vCPUs (AMD EPYC).", "Together these used 50 vCPU-hours."]}}